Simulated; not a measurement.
{"formula": "Cs2NpPu2S6", "space_group": "C2/m", "property": "Bader charges", "method": {"name": "r²SCAN+rVV10, with Bader's analysis of the density", "program": "our DFT code", "known_error": "In our tests on over 100 crystals, our DFT code's and VASP's mean charges of an element differed by 0.01 e in the median, and by about 0.3 e at most, in perchlorates, where our DFT code's match a calculation with all the electrons."}, "notes": ["A Bader charge is not an oxidation state: in a salt it's usually smaller, and in an alloy it also counts how the atoms share the space.", "Our own script averages the atoms' charges, and gives any maximum of the density on a bond between two like atoms of a non-metal or metalloid to those atoms.", "The values leave out spin–orbit coupling.", "The remaining notes are on the crystal's structure and ground state.", "A partly filled 5f shell has several states in r²SCAN, and a calculation can end in one that is up to 0.1 eV per atom above the lowest, with another gap and another ranking of the magnetic orders.", "The ground state's moments on neptunium and plutonium are the spins alone, without the orbital moments that spin–orbit coupling brings. The real moments on neptunium and plutonium, and their order, may be quite different, or they may vanish.", "r²SCAN puts the filled 5f levels of neptunium and plutonium too high and the empty ones too low, so the real gap may be much wider than r²SCAN's.", "r²SCAN+rVV10 can choose the wrong magnetic order, or give one to a crystal that really has none."], "caution": "The crystal's structure or ground state is in some doubt; see the notes after the results.", "structure": {"cell": {"a": 7.072, "b": 12.322, "c": 8.461, "beta": 106.48}, "sites": [["Cs", "4g", 0, 0.1687, 0], ["Np", "2c", 0, 0, 0.5], ["Pu", "4h", 0, 0.3341, 0.5], ["S", "4i", 0.2644, 0, 0.3213], ["S", "8j", 0.2217, 0.163, 0.6776]], "relaxed_in": "r²SCAN+rVV10", "starting_structure": "a calculated one from the Alexandria database"}, "values": {"mean_charges_e": {"Cs": 0.82, "Np": 2.02, "Pu": 1.83, "S": -1.22}, "mean_basin_volumes_Å3": {"Cs": 38.0, "Np": 19.5, "Pu": 20.6, "S": 32.9}}, "ground_state": {"method": "r²SCAN+rVV10", "program": "our DFT code", "energy_above_hull_meV_per_atom": 0, "magnetic_order": "ferromagnetic", "kind_of_order_is_decided_in_this_method": false}, "notes_on_the_results": {"notes": ["The basins leave out 6% of the cell, where the density is under 0.001 electrons per bohr³.", "The remaining notes are on the crystal's structure and ground state.", "The magnetic order is undecided, since the runs disagree on how the lowest states rank.", "The magnetic order is in doubt, since the runs that ranked the orders may have filled the orbitals differently."]}, "run_times": {"this_property": ["Our DFT code, r²SCAN+rVV10 single point with Bader charges (11 atoms, 108 k-points, spin-polarised): 6.5 min on 16 vCPUs (Intel Xeon)."]}}